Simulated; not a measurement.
{"formula": "Mg2Cd3TeS4", "space_group": "I-4m2", "property": "Seebeck coefficient against doping and temperature", "of": {"carriers": "holes"}, "method": {"name": "Boltzmann equation at a constant relaxation time, on HSE06's bands with spin–orbit coupling, as our own script fitted them to its levels and r²SCAN's", "program": "The DFT code and BoltzTraP2 26.3.1", "known_error": "In our only tests with gaps over 1 eV in r²SCAN, on three oxides and TiCoSb, whose gaps reach 2.2 eV, it fell short of all 14 measured coefficients, typically by a third. Our checks add no k-points between the lines that a note describes, so a value can occasionally be off by several times what they show, above all where many bands cross near an edge, as in a supercell."}, "notes": ["Each mass is that of one parabolic band with as many holes and the same conductivity or Seebeck coefficient.", "While one sign of carrier conducts, the coefficient depends on how the relaxation time changes with energy, and not on its length. The second set of values has scattering in proportion to the density of states, which in doped crystals missed measurements by more, nearly always falling short, and sometimes had the wrong sign.", "The highest power factor is sought among the dopings of 10¹⁷ to 10²¹ per cm³ that give the coefficient the carriers' own sign, and leave the Fermi level within 0.5 eV of the gap.", "Doping only moves the Fermi level in the static crystal's bands, which is crude at 10²¹ per cm³. Phonon drag and polarons are left out, and whether the crystal can be so doped or so heated isn't calculated.", "The remaining notes are on the crystal's structure and ground state.", "The gap in r²SCAN+rVV10 is typically 20 to 30% too narrow, by our tests."], "caution": "Some of these results are doubtful; see the notes after them.", "values": {"net_doping_per_cm3": [1e+18, 1e+19, 1e+20, 1e+21], "seebeck_coefficient_microvolt_per_K": {"300 K": [560, 368, 212, 62], "600 K": [679, 481, 288, 93], "900 K": [712, 514, 316, 112]}, "seebeck_coefficient_with_scattering_by_density_of_states_microvolt_per_K": {"300 K": [455, 259, 90, 87], "600 K": [602, 405, 227, 118], "900 K": [685, 488, 298, 134]}, "seebeck_coefficient_by_axis_microvolt_per_K": {"a": {"300 K": [560, 368, 212, 62], "600 K": [679, 482, 288, 93], "900 K": [712, 514, 316, 112]}, "c": {"300 K": [null, null, null, null], "600 K": [null, null, null, null], "900 K": [null, null, null, null]}}, "conductivity_over_relaxation_time_1e18_per_ohm_m_s": {"300 K": [0.044, 0.44, 4.2, 41], "600 K": [0.041, 0.41, 4.1, 39], "900 K": [0.04, 0.4, 4.0, 38]}, "conductivity_over_relaxation_time_by_axis_1e18_per_ohm_m_s": {"a": {"300 K": [0.066, 0.66, 6.4, 61], "600 K": [0.062, 0.62, 6.2, 59], "900 K": [0.06, 0.6, 5.9, 56]}, "c": {"300 K": [null, null, null, null], "600 K": [null, null, null, null], "900 K": [null, null, null, null]}}, "undoped_seebeck_coefficient_microvolt_per_K": {"900 K": -447}, "undoped_seebeck_coefficient_with_scattering_by_density_of_states_microvolt_per_K": {"900 K": -919}, "undoped_seebeck_coefficient_by_axis_microvolt_per_K": {"a": {"900 K": -254}, "c": {"900 K": -1006}}, "undoped_conductivity_over_relaxation_time_1e18_per_ohm_m_s": {"900 K": 0.00021}, "undoped_conductivity_over_relaxation_time_by_axis_1e18_per_ohm_m_s": {"a": {"900 K": 0.00023}, "c": {"900 K": 0.00016}}, "undoped_carriers_of_each_sign_per_cm3": {"900 K": 1300000000000000.0}, "fermi_level_below_the_valence_band_top_eV": {"300 K": [-0.09, -0.03, 0.04, 0.17], "600 K": [-0.26, -0.14, -0.01, 0.17], "900 K": [-0.45, -0.27, -0.08, 0.16]}, "conductivity_mass_in_electron_masses": {"300 K": [0.64, 0.64, 0.66, 0.69], "600 K": [0.68, 0.68, 0.69, 0.72], "900 K": [0.71, 0.71, 0.71, 0.75]}, "seebeck_mass_in_electron_masses": {"300 K": [1.7, 1.7, 2.3, 2.1], "600 K": [2.1, 2.1, 2.1, 1.7], "900 K": [1.8, 1.8, 1.8, 1.4]}, "highest_power_factor_over_relaxation_time_1e10_W_per_m_K2_s": {"300 K": 28, "600 K": 49, "900 K": 60}, "doping_at_that_power_factor_per_cm3": {"300 K": 4e+20, "600 K": 4e+20, "900 K": 5e+20}, "seebeck_coefficient_at_that_power_factor_microvolt_per_K": {"300 K": 134, "600 K": 170, "900 K": 182}, "gap_of_these_bands_eV": 1.68}, "structure": {"cell": {"a": 4.211, "c": 28.906}, "sites": [["Mg", "4e", 0, 0, 0.4066], ["Cd", "2a", 0, 0, 0], ["Cd", "4e", 0, 0, 0.1875], ["Te", "2c", 0, 0.5, 0.25], ["S", "4f", 0, 0.5, 0.0495], ["S", "4f", 0, 0.5, 0.6375]], "relaxed_in": "r²SCAN+rVV10", "starting_structure": "a calculated one, made by putting other elements into a structure from the Materials Project or the Crystallography Open Database and relaxing it with the learned potential PET-OMat"}, "ground_state": {"method": "r²SCAN+rVV10", "program": "dft", "energy_above_hull_meV_per_atom": 51, "magnetic_order": "none"}, "notes_on_the_results": {"notes": ["The bands are r²SCAN's, corrected by a fit to HSE06's own levels at 36 k-points. Near the edges the fit misses a point that is left out of it by about 1 meV, on average.", "The bands have a gap of 1.68 eV, against a gap of 1.31 eV in r²SCAN with spin–orbit coupling.", "The sums count the calculated bands' states within 1.2 eV of the band edges, with BoltzTraP2's limit on the Fermi function's argument (fd._FD_XMAX) set to 60. For the second set, our script finds the mean squared velocity at each energy in bins of 0.005 meV, on up to eight randomly shifted k-meshes.", "BoltzTraP2 interpolated the bands from 291 k-points that symmetry leaves distinct, and misses further points near the edges by about 1 meV. The crystal's lattice planes lie up to 14.5 Å apart, so each k-point near a band edge was put on a line of 12 across the zone, at right angles to those planes. As a check, the sums were repeated with lines of half as many, and with a Fourier series that is smoother from one line to the next, each time with other random shifts. That changes the given tables of Seebeck coefficients and conductivities by 4% or less, with a coefficient's size taken as at least 86 μV/K and at most 500. The values along an axis are null wherever it conducts under 2% as well as the best, since the fit's errors of a few meV can exceed the bands' own dispersion along it.", "The undoped values hang on the gap, and the coefficient above all on the assumption that electrons and holes have the same relaxation time. At 900 K they hold only for a perfect crystal, since a real one's defects can outnumber so few carriers. At 300 and 600 K so few carriers cross the gap that they aren't given.", "The values without an axis are for grains of all orientations side by side. It can conduct under 5% as well along c as it does at best, so the coefficient there is of little use."]}, "run_times": {"this_property": ["r²SCAN single point, 2 runs (10 atoms): 8 s (49 k-points) and 33 s (243 k-points) on 4 vCPUs (Intel Xeon).", "r²SCAN single point with band energies, 2 runs (10 atoms, 49 k-points): 5 s (bands at 8 k-points) and 15 s (bands at 34 k-points) on 4 vCPUs (AMD EPYC).", "r²SCAN+SOC single point with band energies, 4 runs (10 atoms, 49 k-points): from 19 s (bands at 30 k-points) to 71 s (bands at 88 k-points) on 16 vCPUs, summing to 3.3 min.", "r²SCAN+SOC single point with band energies (10 atoms, 49 k-points, bands at 6 k-points): 30 s on 4 vCPUs (AMD EPYC).", "Gaussian-process model of a hybrid's correction to the bands, 3 runs: 1 to 2 s each on 4 vCPUs (AMD EPYC), summing to 4 s.", "HSE06+SOC single point with band energies, 2 runs (10 atoms, 25 k-points, light settings): 4.2 min (bands at 12 k-points) and 5.2 min (bands at 18 k-points) on 16 vCPUs (AMD EPYC).", "BoltzTraP2, band interpolation and Boltzmann transport, 3 runs (10 atoms, 8 bands): from 7 s (291 irreducible k-points) to 10 s (231 irreducible k-points) on 4 vCPUs (AMD EPYC), summing to 26 s.", "Together these used 3.5 vCPU-hours."]}}